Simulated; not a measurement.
{"formula": "Ta2Co3Ru", "space_group": "P6_3/mmc", "property": "Mössbauer parameters", "of": {"nucleus": "99Ru"}, "method": {"name": "r²SCAN", "program": "dft", "known_error": "In our tests its isomer shifts missed 11 measured ones by 0.06 mm/s on average, of a range of 1.9."}, "notes": ["The parameters are for atoms at rest. Velocities are for the γ ray of 89.4 keV. The coupling is eQVzz, for the excited level's tabulated quadrupole moment Q of +231 mb (Stone, IAEA, INDC(NDS)-0833, 2021).", "The hyperfine field rests on the calculated magnetic order, leaves out its orbital and dipolar parts, which can be as large, and isn't given as a value. In our tests on two oxides, with parallel spins, it was 0.9 and 2.9 times the measured one.", "The isomer shift is against Ru metal, from the density at the nucleus by a straight line that is fitted to the measured shifts of 11 sites. Four of those are complex ions, which we calculated in salts of our own choice. We haven't compared this nucleus's calculated couplings with measured ones.", "Spin–orbit coupling is left out, which can move the gradients at and beside Ta. In our tests it moved some heavy elements' by next to nothing, and Bi's in Bi₂Se₃ by over half.", "The gradients are those of the magnetic state, whose order, uneven filling of the orbitals or slight distortion can give a site a gradient or an asymmetry that the structure's symmetry forbids.", "The remaining notes are on the crystal's structure and ground state.", "r²SCAN puts the magnetic metals Cr, Fe and Co too low in energy beside many of their compounds, so one that has been made can seem unstable, most of all where that element is among its competing phases.", "r²SCAN can give a metal moments that are too large, or that the real one lacks, and can choose the wrong order."], "caution": "The crystal's structure or ground state is in some doubt; see the notes after the results.", "values": {"sites": {"Ru": {"isomer_shift_mm_per_s": 0.24, "quadrupole_coupling_mm_per_s": -0.07, "Vzz_1e21_V_per_m2": -0.89, "asymmetry": 0.75, "Vzz_axis": "towards a neighbouring Co", "contact_hyperfine_field_T": null}}}, "structure": {"cell": {"a": 4.776, "c": 8.097}, "sites": [["Ta", "4f", "1/3", "2/3", 0.0729], ["Co", "6h", 0.8283, 0.6566, 0.25], ["Ru", "2a", 0, 0, 0]], "relaxed_in": "r²SCAN", "starting_structure": "a calculated one, made by putting other elements into a structure from the Materials Project or the Crystallography Open Database and relaxing it with the learned potential PET-OMat"}, "ground_state": {"method": "r²SCAN", "program": "dft", "energy_above_hull_meV_per_atom": 74, "magnetic_order": "antiferromagnetic"}, "notes_on_the_results": {"notes": ["At Ru the calculation gives a contact hyperfine field of zero.", "By Löwdin's projections, Ru's d orbitals hold 7.36 electrons, and dxy + dx²−y² − (dxz + dyz)/2 − dz² is +0.03, with z along the axis of Vzz. These counts move charge from anions to cations, so they compare only between sites with like neighbours, and to about 0.03 electron. A positive imbalance makes Vzz more positive, but uneven p orbitals, which aren't counted, often outweigh it.", "The remaining notes are on the crystal's structure and ground state.", "In its magnetic order, a distortion strains the crystal by up to 0.3%, which is averaged out in the structure that is given."]}, "run_times": {"this_property": ["r²SCAN single point with electric field gradients, 2 runs (24 atoms, spin-polarised): 85 s (270 k-points) and 2.3 min (600 k-points) on 16 vCPUs (AMD EPYC).", "r²SCAN single point (24 atoms, 270 k-points, spin-polarised): 1.9 min on 16 vCPUs (Intel Xeon).", "Together these used 91 vCPU-minutes."]}}